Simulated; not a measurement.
{"formula": "TaPd2Pt8", "space_group": "C2/m", "property": "relaxed structure and formation energy", "method": {"name": "r²SCAN", "program": "our DFT code", "known_error": "On alloys and other crystals with few anions or none in our tests, it missed measured formation enthalpies by 0.05 eV per atom and volumes by 1.5% on average. Its competing phases and elements may have used any of our builds. Put on one zero, their energies agreed within 0.13 meV per atom in nine of ten, but about one magnetic run in fifty ended in another state."}, "notes": ["A learned potential took the relaxation's first steps, and DFT finished it. No distortion of lower symmetry was looked for, except any that an order of spins or orbitals brings, so the crystal may be unstable against one.", "The values with spin–orbit coupling rest on a further run, with no atom moved. All the others leave it out. In our tests on six compounds, our DFT code and VASP differed by 0.01 eV per atom on average in the coupling's effect on the formation energy.", "The hull is built from a list of measured and predicted phases of these elements, in the same method. Most of those were relaxed by a learned potential and then loosely by DFT, which in a few left the potential's cell as it was.", "In our tests the cohesive energies of 22 transition metals missed by 0.4 eV per atom on average, and a compound carries its elements' errors in proportion.", "The states at the Fermi level are averaged over about 0.1 eV.", "A label such as Pt1 counts that element's sites, in the structure's order.", "The formation energy is relative to bcc Ta, fcc Pd (ferromagnetic in r²SCAN, unlike the real metal; the moments lower that metal by about 10 meV per Pd atom) and fcc Pt.", "Our list of phases has no other structure of this formula, so none was compared."], "values": {"formation_energy_eV_per_atom": -0.355, "energy_above_hull_meV_per_atom": 10, "cohesive_energy_eV_per_atom": 5.96, "band_gap_eV": 0.0, "states_at_fermi_level_per_eV_per_atom": 1.02, "unenhanced_sommerfeld_coefficient_mJ_per_K2_per_mol_of_atoms": 2.4, "density_g_per_cm3": 19.21, "volume_Å3_per_atom": 15.36, "magnetic_order": "none", "formation_energy_with_spin_orbit_eV_per_atom": -0.344, "band_gap_with_spin_orbit_eV": 0.0, "states_at_fermi_level_with_spin_orbit_per_eV_per_atom": 0.96, "dimensions_of_bonding": 3, "is_polar": false, "nearest_neighbours_Å": {"Ta–Pt": 2.71, "Pt–Pt": 2.74, "Pd–Pt": 2.77}, "neighbours": {"Ta": "12 Pt at 2.71 to 2.78 Å [cuboctahedron]", "Pd": "10 Pt at 2.77 to 2.86 Å and 2 Pd at 2.79 Å [cuboctahedron]", "Pt1": "1 Ta at 2.71 Å, 8 Pt (4 at 2.75, 3 at 2.85 and 1 at 2.90 Å) and 3 Pd (2 at 2.78 and 1 at 2.81 Å) [cuboctahedron]", "Pt2": "8 Pt at 2.76 to 2.90 Å, 1 Ta at 2.77 Å and 3 Pd (2 at 2.82 and 1 at 2.83 Å) [cuboctahedron]", "Pt3": "7 Pt at 2.74 to 2.85 Å, 2 Ta at 2.74 Å and 3 Pd (1 at 2.81 and 2 at 2.86 Å) [cuboctahedron]", "Pt4": "9 Pt at 2.74 to 2.85 Å, 1 Pd at 2.77 Å and 2 Ta at 2.78 Å [cuboctahedron]"}, "shortest_distances_of_other_pairs_Å": {"Ta–Ta": 3.93, "Ta–Pd": 4.0}, "lowest_mixture_of_other_formulas": [{"formula": "TaPt8", "space_group": "I4/mmm", "share_of_atoms": 0.669, "formation_energy_eV_per_atom": -0.445, "structure_is_by_analogy": true}, {"formula": "TaPd5Pt6", "space_group": "Immm", "share_of_atoms": 0.198, "formation_energy_eV_per_atom": -0.322, "structure_is_from": "Alexandria"}, {"formula": "Pd3Pt", "space_group": "Cmmm", "share_of_atoms": 0.132, "formation_energy_eV_per_atom": -0.026, "structure_is_by_analogy": true}], "energy_above_that_mixture_meV_per_atom": 10}, "structure": {"cell": {"a": 14.236, "b": 3.925, "c": 6.274, "beta": 105.41}, "sites": [["Ta", "2a", 0, 0, 0], ["Pd", "4i", 0.2762, 0, 0.3691], ["Pt", "4i", 0.0896, 0, 0.4396], ["Pt", "4i", 0.1805, 0, 0.9123], ["Pt", "4i", 0.3672, 0, 0.8257], ["Pt", "4i", 0.4545, 0, 0.2711]], "relaxed_in": "r²SCAN", "before_relaxation": {"source": "a calculated one from the Alexandria database", "space_group": "C2/m", "cell": {"a": 14.347, "b": 3.959, "c": 6.315, "beta": 105.37}, "sites": [["Ta", "2a", 0, 0, 0], ["Pd", "4i", 0.2758, 0, 0.3686], ["Pt", "4i", 0.0896, 0, 0.4407], ["Pt", "4i", 0.1804, 0, 0.9116], ["Pt", "4i", 0.3671, 0, 0.8261], ["Pt", "4i", 0.4548, 0, 0.2709]]}}, "notes_on_the_results": {"notes": ["No lower state came from starting with parallel or opposed spins."]}, "run_times": {"relaxation_and_ground_state": ["The learned potential PET-MAD, first guess at the structure, which DFT may not use (11 atoms): 14 s on 4 vCPUs (AMD EPYC).", "Our DFT code, r²SCAN single point, 2 runs (11 atoms): 18 s (200 k-points, light settings) and 20 s (72 k-points, spin-polarised) on 4 vCPUs (AMD EPYC).", "Our DFT code, r²SCAN single point, 21 runs (11 atoms): from 9 s to 21 s (both of those: 200 k-points, spin-polarised, light settings) on 16 vCPUs (AMD EPYC), summing to 4.5 min.", "Our DFT code, r²SCAN relaxation, 2 runs (11 atoms): 12 s (225 k-points, 4 steps) and 19 s (600 k-points, 3 steps) on 16 vCPUs (AMD EPYC).", "Our DFT code, r²SCAN single point with band energies (11 atoms, 280 k-points, bands at 383 k-points): 18 s on 16 vCPUs (AMD EPYC).", "Our DFT code, r²SCAN single point with density of states (11 atoms, 135 k-points, 1,080-point k-mesh for the density of states): 15 s on 16 vCPUs (AMD EPYC).", "Our DFT code, r²SCAN+SOC single point with density of states (11 atoms, 135 k-points, 1,080-point k-mesh for the density of states): 58 s on 16 vCPUs (AMD EPYC).", "Together these used 1.8 vCPU-hours."]}}